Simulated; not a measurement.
{"formula": "C12H12AuClF6N3P", "space_group": "P-1", "property": "orbital make-up of the electronic states", "method": {"name": "r²SCAN+rVV10, with Löwdin's projections of the states", "program": "our DFT code", "known_error": "In our tests on 61 crystals, our DFT code and VASP agreed within 0.05 eV on a centre and 1 point on a share nine times in ten, but another choice of orbitals often changes a share by 10 to 60% of itself, and typically moves a centre by 0.1 eV, or by 0.3 for an early metal's d and 0.7 for a metal's p."}, "notes": ["Our DFT code projects the states on free atoms' orbitals, made orthogonal by Löwdin's method, and our own script averages over energy, so counts and shares are approximate.", "A shell's centre is the mean energy of the middle 80% of its filled states, over all its element's atoms, and its marks are the means around their 10% and 90% points. Its count includes its share of the bonds, so a formally empty shell has one too.", "Energies are from the valence-band top, and states are counted down to −12 eV. A shell may have gaps between its marks, so its centre is a mean and needn't be a level. Weight in a distant band can pull a mark far out, and the centre too.", "The shares of the highest filled and the lowest empty state are means over any states that are degenerate with them. Those within 0.3 eV can differ, since a flatter band nearby can outweigh that state.", "The rest of the states lies in shells that aren't named, such as most elements' outer s, or in no orbital, as between the atoms. Most metals' empty p shells aren't projected on, so their neighbours' counts and shares take in part of that weight.", "These states are calculated without spin–orbit coupling, which would split Au 5d.", "The remaining notes are on the crystal's structure and ground state.", "In a crystal of molecules, the gap in r²SCAN+rVV10 was typically 35 to 45% narrower than by G₀W₀ in our tests."], "caution": "Some of these results are doubtful; see the notes after them.", "structure": {"cell": {"a": 7.003, "b": 9.038, "c": 12.979, "alpha": 105.84, "beta": 99.4, "gamma": 103.82}, "sites": [["N", "2i", 0.0635, 0.2601, 0.4488], ["N", "2i", 0.2287, 0.5159, 0.6293], ["N", "2i", 0.2331, 0.3777, 0.3086], ["H", "2i", 0.0473, 0.9595, 0.6805], ["H", "2i", 0.0512, 0.8592, 0.4475], ["H", "2i", 0.03, 0.2734, 0.7637], ["H", "2i", 0.0734, -0.0014, 0.1365], ["H", "2i", 0.1428, 0.537, 0.9157], ["H", "2i", 0.2142, 0.1722, 0.5656], ["H", "2i", 0.2013, 0.1411, 0.0101], ["H", "2i", 0.2162, 0.0912, 0.3821], ["H", "2i", 0.3082, 0.7869, 0.8772], ["H", "2i", 0.337, 0.4426, 0.0802], ["H", "2i", 0.3519, 0.7638, 0.6869], ["H", "2i", 0.3548, 0.587, 0.2762], ["Au", "2i", 0.2443, 0.4773, 0.47], ["C", "2i", 0.0901, 0.2258, 0.5527], ["C", "2i", 0.0937, 0.1406, 0.3566], ["C", "2i", 0.1047, 0.3836, 0.7503], ["C", "2i", 0.134, 0.1284, 0.1636], ["C", "2i", 0.1388, 0.3775, 0.6474], ["C", "2i", 0.15, 0.2151, 0.2722], ["C", "2i", 0.1661, 0.5306, 0.8343], ["C", "2i", 0.2032, 0.2083, 0.0935], ["C", "2i", 0.2575, 0.6704, 0.8135], ["C", "2i", 0.2811, 0.3754, 0.132], ["C", "2i", 0.2846, 0.6597, 0.709], ["C", "2i", 0.2936, 0.4576, 0.2407], ["P", "2i", 0.4693, 0.8443, 0.1517], ["Cl", "2i", 0.4128, 0.7438, 0.486], ["F", "2i", 0.2491, 0.7254, 0.1431], ["F", "2i", 0.3103, 0.0377, 0.8405], ["F", "2i", 0.3662, 0.9084, 0.059], ["F", "2i", 0.4258, 0.2188, 0.755], ["F", "2i", 0.434, 0.9845, 0.2476], ["F", "2i", 0.4947, 0.2976, 0.9433]], "relaxed_in": "r²SCAN+rVV10", "starting_structure": "a measured one from the Crystallography Open Database"}, "values": {"filled_shells": {"N 2p": {"electrons_per_atom": 3.6, "centre_eV": -5.46, "lower_mark_eV": -10.4, "upper_mark_eV": -1.1}, "H 1s": {"electrons_per_atom": 0.7, "centre_eV": -6.0, "lower_mark_eV": -10.0, "upper_mark_eV": -3.0}, "Au 5d": {"electrons_per_atom": 8.9, "centre_eV": -4.53, "lower_mark_eV": -7.4, "upper_mark_eV": -2.2}, "C 2p": {"electrons_per_atom": 2.7, "centre_eV": -5.34, "lower_mark_eV": -9.6, "upper_mark_eV": -1.8}, "P 3p": {"electrons_per_atom": 0.8, "centre_eV": -8.04, "lower_mark_eV": -8.1, "upper_mark_eV": -7.6}, "Cl 3p": {"electrons_per_atom": 5.5, "centre_eV": -2.03, "lower_mark_eV": -4.6, "upper_mark_eV": -1.3}, "F 2p": {"electrons_per_atom": 5.6, "centre_eV": -4.9, "lower_mark_eV": -8.2, "upper_mark_eV": -2.9}}, "shares_within_0.3_eV_of_the_valence_band_top_percent": {"N 2p": 53, "H 1s": 12, "Au 5d": 10, "C 2p": 10, "Cl 3p": 8, "the rest": 7}, "shares_within_0.3_eV_of_the_conduction_band_bottom_percent": {"N 2p": 37, "Au 5d": 32, "Cl 3p": 10, "H 1s": 5, "C 2p": 4, "the rest": 11}, "shares_of_the_highest_filled_state_percent": {"N 2p": 48, "C 2p": 14, "Au 5d": 12, "H 1s": 10, "Cl 3p": 8, "the rest": 8}, "shares_of_the_lowest_empty_state_percent": {"N 2p": 36, "Au 5d": 32, "Cl 3p": 9, "H 1s": 5, "C 2p": 5, "the rest": 12}}, "ground_state": {"method": "r²SCAN+rVV10", "program": "our DFT code", "energy_above_hull_meV_per_atom": 240, "magnetic_order": "none"}, "notes_on_the_results": {"notes": ["What a shell has below the lowest energy that is counted, as in the 2s bands of N, O and F, is left out, so its count can be short. That limit may run through a band here, so the marks and centres of N 2p and H 1s may depend on it.", "The remaining notes are on the crystal's structure and ground state.", "Its volume ends 6% smaller than in the measured structure from which it began. The calculation leaves out thermal and zero-point expansion."]}, "run_times": {"this_property": ["Our DFT code, r²SCAN+rVV10 single point with density of states (72 atoms, 36 k-points, 315-point k-mesh for the density of states): 8.0 min on 16 vCPUs (Intel Xeon)."]}}